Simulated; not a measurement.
{"formula": "Li3AlMo2O6(AsO4)2", "space_group": "P-1", "property": "Seebeck coefficient against doping and temperature", "of": {"carriers": "electrons"}, "method": {"name": "Boltzmann equation at a constant relaxation time, on r²SCAN's bands with spin–orbit coupling", "program": "The DFT code and BoltzTraP2 26.3.1", "known_error": "In our only tests with gaps over 1 eV in r²SCAN, on three oxides and TiCoSb, whose gaps reach 2.2 eV, it fell short of all 14 measured coefficients, typically by a third. Our checks add no k-points between the lines that a note describes, so a value can occasionally be off by several times what they show, above all where many bands cross near an edge, as in a supercell."}, "notes": ["Each mass is that of one parabolic band with as many electrons and the same conductivity or Seebeck coefficient.", "The values without an axis are for grains of all orientations side by side. In so low a symmetry the axes are the conductivity's principal ones, which are found anew at each doping and temperature.", "While one sign of carrier conducts, the coefficient depends on how the relaxation time changes with energy, and not on its length. The second set of values has scattering in proportion to the density of states, which in doped crystals missed measurements by more, nearly always falling short, and sometimes had the wrong sign.", "Doping only moves the Fermi level in the static crystal's bands, which is crude at 10²¹ per cm³. Phonon drag and polarons are left out, and whether the crystal can be so doped or so heated isn't calculated.", "The remaining notes are on the crystal's structure and ground state.", "In a wide-gap oxide of Ti, V, Nb, Ta, Mo or W, the gap in r²SCAN is typically 0 to 15% below the measured edge of absorption, by our tests."], "caution": "Some of these results are doubtful; see the notes after them.", "structure": {"cell": {"a": 5.182, "b": 5.42, "c": 9.443, "alpha": 96.63, "beta": 101.77, "gamma": 106.2}, "sites": [["Li", "1a", 0, 0, 0], ["Li", "2i", 0.1856, 0.8851, 0.319], ["Al", "1h", 0.5, 0.5, 0.5], ["Mo", "2i", 0.4973, 0.3372, 0.8536], ["As", "2i", 0.1531, 0.7269, 0.677], ["O", "2i", 0.128, 0.3043, 0.4579], ["O", "2i", 0.133, 0.4779, 0.7684], ["O", "2i", 0.1596, 0.0033, 0.7911], ["O", "2i", 0.2788, 0.8337, 0.0927], ["O", "2i", 0.3241, 0.337, 0.038], ["O", "2i", 0.4349, 0.7922, 0.6068], ["O", "2i", 0.4449, 0.638, 0.3245]], "relaxed_in": "r²SCAN", "starting_structure": "a measured one from the Crystallography Open Database"}, "values": {"net_doping_per_cm3": [1e+18, 1e+19, 1e+20, 1e+21], "seebeck_coefficient_microvolt_per_K": {"300 K": [-696, -498, -303, -125], "600 K": [-768, -570, -371, -175], "900 K": [-799, -601, -402, -203]}, "seebeck_coefficient_with_scattering_by_density_of_states_microvolt_per_K": {"300 K": [-624, -426, -234, -78], "600 K": [-719, -521, -324, -134], "900 K": [-764, -566, -368, -171]}, "seebeck_coefficient_by_axis_microvolt_per_K": {"best conducting": {"300 K": [-690, -492, -297, -125], "600 K": [-770, -571, -374, -180], "900 K": [-802, -604, -405, -207]}, "second": {"300 K": [-708, -509, -313, -127], "600 K": [-772, -574, -376, -179], "900 K": [-803, -604, -406, -207]}, "third": {"300 K": [-694, -497, -302, -123], "600 K": [-753, -555, -356, -155], "900 K": [-781, -583, -384, -183]}}, "conductivity_over_relaxation_time_1e18_per_ohm_m_s": {"300 K": [0.0057, 0.057, 0.55, 4.7], "600 K": [0.0037, 0.037, 0.37, 3.2], "900 K": [0.0025, 0.025, 0.25, 2.3]}, "conductivity_over_relaxation_time_by_axis_1e18_per_ohm_m_s": {"best conducting": {"300 K": [0.0089, 0.089, 0.86, 7.0], "600 K": [0.0057, 0.057, 0.57, 5.0], "900 K": [0.004, 0.04, 0.39, 3.6]}, "second": {"300 K": [0.0051, 0.051, 0.51, 4.6], "600 K": [0.0035, 0.035, 0.35, 3.2], "900 K": [0.0025, 0.025, 0.24, 2.2]}, "third": {"300 K": [0.0031, 0.031, 0.3, 2.4], "600 K": [0.0019, 0.019, 0.19, 1.6], "900 K": [0.0012, 0.012, 0.12, 1.0]}}, "fermi_level_above_the_conduction_band_bottom_eV": {"300 K": [-0.15, -0.09, -0.02, 0.05], "600 K": [-0.36, -0.24, -0.12, 0.01], "900 K": [-0.59, -0.41, -0.23, -0.04]}, "conductivity_mass_in_electron_masses": {"300 K": [5.0, 5.0, 5.1, 6.1], "600 K": [7.6, 7.6, 7.7, 8.7], "900 K": [11, 11, 11, 12]}, "seebeck_mass_in_electron_masses": {"300 K": [4.8, 4.8, 4.8, 4.8], "600 K": [4.2, 4.2, 4.2, 3.9], "900 K": [3.6, 3.6, 3.5, 3.3]}, "highest_power_factor_over_relaxation_time_1e10_W_per_m_K2_s": {"300 K": 7.9, "600 K": 10, "900 K": 9.4}, "doping_at_that_power_factor_per_cm3": {"300 K": 6e+20, "600 K": 8e+20, "900 K": 1e+21}, "seebeck_coefficient_at_that_power_factor_microvolt_per_K": {"300 K": -167, "600 K": -192, "900 K": -203}, "gap_of_these_bands_eV": 3.35}, "ground_state": {"method": "r²SCAN", "program": "dft", "energy_above_hull_meV_per_atom": 2, "magnetic_order": "none"}, "notes_on_the_results": {"notes": ["The bands have a gap of 3.35 eV, against a gap of 3.36 eV without spin–orbit coupling.", "Within 0.3 eV of their bottom, the conduction bands have minima at the zone-boundary point k = (0.5, 0, 0) (one valley), at the zone-boundary point k = (0.5, 0, −0.5) (one valley, 0.15 eV higher) and at the zone-boundary point k = (0, 0.5, −0.5) (one valley, 0.21 eV higher). Here k is in the reciprocal axes of the conventional cell. Valleys with a barrier of under 15 meV between them count as one. Where two bands cross, the interpolation can make the crossing look like a valley.", "The sums count the calculated bands' states within 1.2 eV of the band edges, with BoltzTraP2's limit on the Fermi function's argument (fd._FD_XMAX) set to 60. For the second set, our script finds the mean squared velocity at each energy in bins of 0.005 meV, on up to eight randomly shifted k-meshes.", "BoltzTraP2 interpolated the bands from 1,035 k-points that symmetry leaves distinct, and misses further points near the edges by about 1 meV. The crystal's lattice planes lie up to 9.1 Å apart, so each k-point near a band edge was put on a line of 16 across the zone, at right angles to those planes. As a check, the sums were repeated with lines of half as many, and with a Fourier series that is smoother from one line to the next, each time with other random shifts. That changes the given tables of Seebeck coefficients and conductivities by 1% or less, with a coefficient's size taken as at least 86 μV/K and at most 500.", "The highest power factor is sought among the dopings of 10¹⁷ to 10²¹ per cm³ that give the coefficient the carriers' own sign, and leave the Fermi level within 0.5 eV of the gap. At 900 K it is still rising at one of those limits."]}, "run_times": {"this_property": ["r²SCAN+SOC single point with band energies, 2 runs (22 atoms, 40 k-points): 23 s (bands at 105 k-points) and 47 s (bands at 86 k-points) on 16 vCPUs.", "r²SCAN+SOC single point with band energies, 4 runs (22 atoms, 40 k-points): from 75 s (bands at 220 k-points) to 3.9 min (bands at 219 k-points) on 16 vCPUs (Intel Xeon), summing to 12 min.", "BoltzTraP2, band interpolation and Boltzmann transport, 3 runs (22 atoms, 19 bands): from 27 s (519 irreducible k-points) to 46 s (1,035 irreducible k-points) on 4 vCPUs (AMD EPYC), summing to 1.9 min.", "BoltzTraP2, band interpolation and search for valleys (22 atoms, 19 bands, 163 irreducible k-points): 3 s on 4 vCPUs (AMD EPYC).", "Together these used 3.6 vCPU-hours."]}}